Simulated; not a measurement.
{"formula": "Cs2Mn3PuF12", "space_group": "C2/m", "property": "orbital make-up of the electronic states", "method": {"name": "r²SCAN+U (U = 1.7 eV on Mn and 1 eV on Pu), with Löwdin's projections of the states", "program": "dft", "known_error": "We haven't tested it with a U on an f shell, and without a U another choice of orbitals often changes a share by 10 to 60% of itself, and typically moves a centre by 0.1 eV, or by 0.3 for an early metal's d and 0.7 for a metal's p."}, "notes": ["The DFT code projects the states on free atoms' orbitals, made orthogonal by Löwdin's method, and our own script averages over energy, so counts and shares are approximate.", "A shell's centre is the mean energy of the middle 80% of its filled states, over all its element's atoms, and its marks are the means around their 10% and 90% points. Its count includes its share of the bonds, so a formally empty shell has one too.", "What a shell has below the lowest energy that is counted, as in the 2s bands of N, O and F, is left out, so its count can be short.", "Energies are from the Fermi level, and states are counted down to −12 eV, or −17 for Cs 5p. A shell may have gaps between its marks, so its centre is a mean and needn't be a level. Weight in a distant band can pull a mark far out, and the centre too.", "The U lowers the filled states of the shell that it acts on and raises the empty ones, so these figures depend on its size.", "In reality the 5f states of Pu are much changed by spin–orbit coupling and by correlation, which are left out, so their figures are only a rough guide.", "Densities of states are of both spins, and are converged to about 5%, except beside narrow peaks and in dips. Those at the Fermi level are averaged over about 0.1 eV, so beside a steep edge they take in its tail.", "The empty d shell of Cs isn't projected on, though those of Ca, Sr and Ba are. So the other atoms' figures take in part of that weight, and can read up to about a fifth higher than they would beside one of those three.", "The rest of the states lies in shells that aren't named, such as most elements' outer s, or in no orbital, as between the atoms. Most metals' empty p shells aren't projected on, so their neighbours' counts and shares take in part of that weight.", "The d shell of Pu is wide enough to take in part of the neighbours' states, so its weight in the filled states and at the Fermi level can be too high.", "These states are calculated without spin–orbit coupling, which would split Cs 5p.", "The remaining notes are on the crystal's structure and ground state.", "r²SCAN+U can choose the wrong magnetic order, or give one to a crystal that really has none."], "caution": "The crystal's structure or ground state is in some doubt; see the notes after the results.", "structure": {"cell": {"a": 13.331, "b": 7.654, "c": 7.726, "beta": 123.93}, "sites": [["Cs", "4i", 0.3724, 0, 0.6748], ["Mn", "2a", 0, 0, 0], ["Mn", "4e", 0.25, 0.25, 0], ["Pu", "2c", 0, 0, 0.5], ["F", "4i", 0.0952, 0, 0.3311], ["F", "4i", 0.3041, 0, 0.0381], ["F", "8j", 0.1019, 0.1921, 0.9957], ["F", "8j", 0.1444, 0.207, 0.6678]], "relaxed_in": "r²SCAN+U (U = 1.7 eV on Mn and 1 eV on Pu)", "starting_structure": "a calculated one from the Alexandria database"}, "values": {"filled_shells": {"Cs 5p": {"electrons_per_atom": 6.0, "centre_eV": -8.45, "lower_mark_eV": -8.6, "upper_mark_eV": -8.0}, "Mn 3d": {"electrons_per_atom": 5.0, "centre_eV": -3.1, "lower_mark_eV": -6.4, "upper_mark_eV": -1.0}, "Pu 6d": {"electrons_per_atom": 1.0, "centre_eV": -5.89, "lower_mark_eV": -7.2, "upper_mark_eV": -4.7}, "Pu 5f": {"electrons_per_atom": 4.9, "centre_eV": -1.5, "lower_mark_eV": -4.2, "upper_mark_eV": -0.3}, "F 2p": {"electrons_per_atom": 5.7, "centre_eV": -5.21, "lower_mark_eV": -6.5, "upper_mark_eV": -4.0}}, "states_at_the_fermi_level_per_eV_per_atom": 0.38, "mean_states_per_eV_per_atom_in_ranges_from_the_fermi_level": {"−1.5 to 0 eV": 0.26, "−0.3 to 0 eV": 0.19, "0 to 0.3 eV": 0.14, "0 to 1.5 eV": 0.037}, "shares_at_the_fermi_level_percent": {"Pu 5f": 71, "Mn 3d": 17, "F 2p": 11, "the rest": 1}, "states_at_the_fermi_level_per_eV_per_atom_of_its_element": {"Mn 3d": 0.38, "Pu 6d": 0.002, "Pu 5f": 4.88, "F 2p": 0.06}}, "ground_state": {"method": "r²SCAN+U", "program": "dft", "energy_above_hull_meV_per_atom": 44, "magnetic_order": "ferromagnetic", "kind_of_order_is_decided_in_this_method": false}, "notes_on_the_results": {"notes": ["Within 1.5 eV of the Fermi level the density of states, per eV and atom and averaged over about 0.1 eV, is highest (0.55) at the lower end of that range. Unaveraged, it is under 0.002, as in a gap or a very light band, from about +0.59 to +1.59 eV.", "The remaining notes are on the crystal's structure and ground state.", "The crystal's relaxation began in space group R-3m with 18 atoms in the primitive cell, and didn't keep that symmetry.", "The ground state's moments on plutonium are the spins alone, without the orbital moments that spin–orbit coupling brings. The real moments on plutonium, and their order, may be quite different, or they may vanish.", "The magnetic order is undecided, since the lowest states are too close to rank with confidence.", "The electrons with a U may settle in several states, and this is the lowest that a search found in this cell. An order of f orbitals can distort a crystal far more here than it really does.", "The ground state's Fermi level lies about 0.6 eV below a gap of about 1.0 eV, with 1 hole between them for every 18 atoms.", "The crystal comes out as a metal with its U, which suits insulators: a U favours moments, and an order of charges or orbitals that would open a gap can be missed."]}, "run_times": {"this_property": ["r²SCAN+U single point with density of states (18 atoms, 294 k-points, 1,440-point k-mesh for the density of states, spin-polarised): 6.7 min on 16 vCPUs (Intel Xeon)."]}}